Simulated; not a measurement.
{"formula": "LaPt", "space_group": "Pnma", "property": "optical response and colour of a metal", "method": {"name": "r²SCAN", "program": "dft", "known_error": "In our tests on 21 metals, its reflectance near 633 nm missed the measured one by 4 percentage points in the median, but by 19 to 28 in copper, TiN and AuAl₂, and in an earlier test by 38 in VN."}, "notes": ["The spectrum is that of independent particles, without local fields or spin–orbit coupling. The free electrons' damping isn't calculated, but taken as 0.1 eV. The transitions between bands are smeared by 0.1 eV, and their lifetimes, which would smooth peaks and dips, are left out.", "A reflectance is a flat surface's at normal incidence, and the colour is that of its mirror reflection in daylight. They and ε are means over polarisations. The film is free-standing and has that mean ε, and the sunlight is AM1.5G. The sphere is far smaller than the wavelength, and a value for a range is a mean over photon energy. The dip is the lowest clear local minimum from 390 to 750 nm, and its place is only rough.", "r²SCAN misplaces the f levels of La, so the transitions from or to them are unreliable.", "The lowest plasmon is taken as the first energy at which ε₁ rises through zero with an ε₂ under 2, or under 5 if that zero is sharp. The strongest peak of energy loss can lie far higher. Over 8 eV ε₁ often grazes zero, so the plasmon can be many eV wide, and another zero could have counted. Its energy hasn't been tested against measurement."], "values": {"unscreened_plasma_energy_of_free_electrons_eV": 3.69, "least_unscreened_plasma_energy_over_polarisations_eV": 3.09, "polarisation_of_plasmon_and_onset": "along b", "lowest_plasmon_eV": 11.62, "interband_onset_eV": null, "reflectance_percent": {"450 nm": 46, "550 nm": 46, "633 nm": 40, "650 nm": 40}, "permittivity_at_633_nm": {"ε1": 6.5, "ε2": 12}, "dip_in_reflectance": {"wavelength_nm": 660, "reflectance_percent": 39}, "interband_ε2": {"0.5 eV": 62, "0.75 eV": 49, "1 eV": 28, "1.25 eV": 17, "1.5 eV": 13, "2 eV": 12, "3 eV": 14, "5 eV": 9.1}, "colour_CIELAB": {"L*": 73, "a*": -4, "b*": -2, "C*": 4}, "sunlight_absorbed_by_an_opaque_piece_percent": 47, "daylight_through_a_10_nm_film_percent": 28, "width_of_hyperbolic_range_eV": 0.0, "absorption_of_a_small_sphere_in_water_um2_per_um3": {"400 to 700 nm": 14, "700 to 1350 nm": 8.7}, "mean_interband_ε2_from_800_to_2500_nm": 32}, "structure": {"cell": {"a": 7.537, "b": 4.615, "c": 5.81}, "sites": [["La", "4c", 0.184, 0.25, 0.1453], ["Pt", "4c", 0.0472, 0.25, 0.6598]], "relaxed_in": "r²SCAN", "starting_structure": "a calculated one from the Alexandria database"}, "ground_state": {"method": "r²SCAN", "program": "dft", "energy_above_hull_meV_per_atom": 0, "magnetic_order": "none"}, "notes_on_the_results": {"notes": ["The free electrons' plasma energy is 3.69 eV (3.7 along a, 4.2 along b and 3.1 along c). The plasmon is given for light polarised along b, where the crystal conducts best. That polarisation's ε₁ first rises through zero at 1.65 eV, but with an ε₂ of 10 that is too damped to count as a plasmon. The lowest zero that is sharp, or has little loss, is the plasmon at 11.62 eV.", "Up to 8 eV, the mean ε₂ of the transitions between bands has a local peak of 16 at 2.4 eV. For light polarised along b, the ε₂ of the transitions between bands is already over 1 at 0.3 eV, the lowest energy that is looked at, so no onset is given. A clear window, in which it stays under 1 just above the plasmon, is looked for only where the plasmon lies under 5 eV.", "At 633 nm, depending on the polarisation, it reflects 40% along a, 39% along b and 41% along c, a contrast of 2 points.", "Between 0.5 and 5 eV, a small sphere of it in water absorbs with its most prominent peak at 1.64 eV, where its cross-section for each volume is 13 μm² per μm³ and ε is −0.24 + 10i for the polarisation that absorbs most. By 5 eV that cross-section has risen further, to 53. The sphere's plasmon needs ε₁ near −3.5 and a small ε₂.", "From 3.79 eV to 4.16 eV, ε₁ is negative for one polarisation and positive for another, and that is the widest of several such stretches. But to count as hyperbolic it has to be larger in size than ε₂ in both, and no such range is 0.05 eV wide. Within that stretch it comes nearest at 3.96 eV, where ε is −0.33 + 11i along a, 0.55 + 11i along b and −0.98 + 12i along c."]}, "run_times": {"this_property": ["r²SCAN single point with independent-particle optics (8 atoms, 320 k-points, 160-point k-mesh for the optics, 185 bands, k·p interpolation between the k-points): 1.9 min on 4 vCPUs (AMD EPYC)."]}}